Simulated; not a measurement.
{"formula": "FePd9Cu2", "space_group": "P4/mmm", "property": "magnetocrystalline anisotropy and orbital moments", "method": {"name": "r²SCAN with spin–orbit coupling, in the projected form, by second variation, summed by tetrahedra", "program": "dft", "known_error": "On 20 ferromagnetic metals in our tests, given their measured structures and orders, it had the measured easy direction for 16 and the anisotropy constant within a factor of two for 10, but another order can reverse its sign. r²SCAN has no unique form for spins that can tilt. On 60 random magnets with small cells, in the DFT code but with smearing, older PAW data and coarser k-meshes, the spin–orbit part in its multicollinear form, which we trust less, differed from the projected form's by a median of 21%, and had the other sign for 6. In the projected form, second variation came within 10% of self-consistent runs for 56 of the 58 of those that had both."}, "notes": ["These values belong to the calculated collinear order, which may well not be the real one, and another order would have others.", "The anisotropy is for 0 K, and includes the dipolar energy. We haven't tested the orbital moments against measurements.", "An element's sites are numbered as they come in the structure.", "The remaining notes are on the crystal's structure and ground state.", "r²SCAN puts the magnetic metals Cr, Fe and Co too low in energy beside many of their compounds, so one that has been made can seem unstable, most of all where that element is among its competing phases.", "r²SCAN can give a metal moments that are too large, or that the real one lacks, and can choose the wrong order."], "caution": "The crystal's structure or ground state is in some doubt; see the notes after the results.", "structure": {"cell": {"a": 3.859, "c": 11.472}, "sites": [["Fe", "1a", 0, 0, 0], ["Pd", "1c", 0.5, 0.5, 0], ["Pd", "2e", 0, 0.5, 0.5], ["Pd", "2h", 0.5, 0.5, 0.3328], ["Pd", "4i", 0, 0.5, 0.1656], ["Cu", "2g", 0, 0, 0.3345]], "relaxed_in": "r²SCAN", "starting_structure": "a calculated one from the Alexandria database"}, "values": {"anisotropy_constant_MJ_per_m3": -0.65, "anisotropy_energy_meV_per_magnetic_atom": -0.69, "easy_plane_at_right_angles_to": "c", "direction_is_clear_of_the_k_point_error": true, "orbital_moments_μB": {"spins along c": {"Fe": 0.063, "Pd1": 0.032, "Pd3": 0.018, "Pd4": 0.03}, "spins along a": {"Fe": 0.062, "Pd1": 0.027, "Pd3": 0.024, "Pd4": 0.032}}}, "ground_state": {"method": "r²SCAN", "program": "dft", "energy_above_hull_meV_per_atom": 25, "magnetic_order": "antiferromagnetic", "kind_of_order_is_decided_in_this_method": false}, "notes_on_the_results": {"notes": ["In the calculated order, spins are parallel out to 10.91 Å, and opposed in all of the Fe–Fe pairs at 11.47 Å and in none at 11.58 Å. The real crystal's pattern can be another.", "Spin–orbit coupling is added to the collinear state by second variation. In r²SCAN the spin moments within atomic spheres are Fe ±3.58, Pd1 ±0.31, Pd3 ±0.18, Pd4 ±0.30 μB. The magnetic atoms are taken to be those of Fe.", "The spins lie in the plane at right angles to c. Along c they cost 0.69 meV per magnetic atom more, so K = −0.65 MJ/m³, to within about 0.07 from the k-points and how they are summed.", "In meV per magnetic atom, the energy along a less that along c is made of −0.57 from spin–orbit coupling in second variation with smearing, +0.00 from removing the smearing and −0.12 from the dipolar fields between the atoms (without a sample's shape). Half the change in each element's spin–orbit energy is Fe −0.04, Pd −0.49, Cu −0.02. That splits what two elements cause together equally between them, and would add up to the first part if second order were exact.", "Orbital moments are means over a site's atoms, projected on orthogonalised (Löwdin) atomic orbitals, in second variation, and positive where parallel to the atom's spin.", "The dipolar part is summed over the spin density of the run without spin–orbit coupling. It leaves out each atom's field on itself, taking an atom to be all the points that lie nearest to it.", "In its projected form, r²SCAN sees the spin density only along the direction that is being tested, so a tilt of the spins away from that direction has no exchange field.", "The finest k-mesh has 1,296 points. The directions' energies are summed on it by tetrahedra, which have no smearing but converge more slowly with the k-mesh. The density, the spin and orbital moments and the elements' shares have a Gaussian smearing of 0.1 eV. The PAW data and the cutoff, of 561 eV, are the defaults of the DFT code.", "The remaining notes are on the crystal's structure and ground state.", "The magnetic order is undecided, since the lowest states are too close to rank with confidence."]}, "run_times": {"this_property": ["r²SCAN single point (24 atoms, 162 k-points, spin-polarised): 46 s on 16 vCPUs (Intel Xeon).", "NumPy and SciPy, dipolar sum over the spin density: 8 s on 16 vCPUs (Intel Xeon).", "r²SCAN single point with force-theorem magnetic anisotropy, continued from the converged state, 2 runs (24 atoms, 162 k-points, spin-polarised): 1.8 min and 5.2 min (1,296-point k-mesh for the non-self-consistent bands) on 16 vCPUs (Intel Xeon).", "Together these used 2.1 vCPU-hours."]}}